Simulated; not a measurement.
{"material": "amorphous SiO₂/largely crystalline HfO₂ with an oxide layer of 50% Gd and 50% Yb", "family": "dipole layers between amorphous silica and largely crystalline hafnia", "design": {"dopant": "Gd", "codopant": "Yb", "share": 50}, "added_cations_1e14_per_cm2": {"Gd": 3.63, "Yb": 3.63}, "method": "Learned potentials made this structure. NEP89 quenched the two films, and PET-MAD relaxed them, and then, with every mass set to 25 u, melted the middle of the stack at 5000 K, held it at 3200 K for 4.5 ps, cooled it to 1400 K in 9 ps and then to 100 K, and relaxed it. r²SCAN in VASP at 420 eV (PAW, Γ point, dipole correction) then relaxed it for up to 12 steps, towards 0.12 eV/Å. Atoms tagged 0 stayed where the potentials put them, and those tagged 2 moved as one body. A threshold shift is the vacuum step of a blank, which is the same stack with a layer of HfO₂, less this stack's. The learned potential is poor for open 4f shells, so it melted Y in place of Gd, and only the DFT relaxation tells the two apart. There Gd is trivalent, with its 4f electrons held in the core, so their levels are left out of the gap. The learned potential is poor for open 4f shells, so it melted Lu in place of Yb, and only the DFT relaxation tells the two apart. There Yb is trivalent, with its 4f electrons held in the core, so their levels are left out of the gap. Our DFT code has no PAW file of Eu, Gd or Yb with 4f in the core, so VASP calculated these cells. The undoped ones are our DFT code's.", "check_against_measurements": "This method missed its check: for six elements, differences between mean shifts were 0.32 V off, where 0.25 was allowed and predicting no change gives 0.44. That supports a large change's direction, and not its size. The other quantities are unchecked. Measured with Gd alone, in other stacks: about −0.35 V from a cap of unknown dose, though +0.11 V without the gate's silicon overlayer (Caraveo-Frescas et al., Applied Physics Letters, 2012). No measured shift was compared for Yb.", "limits": "There is no silicon channel, gate metal or fixed charge, and the layer was put at the interface by hand. The potentials have no explicit long-range electrostatics. PET-MAD's energies favour large dipoles more than r²SCAN's do, so it probably exaggerates differences between layers. The slab's free faces can set its gap. The melt's height is fixed by an assumed volume for each oxide, which the added thickness mostly repeats.", "note": "This is one small glass. Its step scatters from glass to glass by 0.6 to 1.2 V, depending on the layer, so only the mean of many is a prediction. A state's shares are of its weight inside VASP's PAW spheres, and another division would give other shares.", "zero_of_the_shifts": "The blank only adds HfO₂ to HfO₂, which should shift nothing, yet its vacuum step lies 0.26 ± 0.05 V from that of the stack with no layer, for an unknown cause. So the zero of these shifts is unsure by about that much, and those from the blank were mostly more negative than the measured ones.", "threshold_shift_of_all_cells_V": {"mean": -0.424, "standard_error": 0.083, "cells": 128, "mean_from_the_stack_with_no_layer": -0.159}, "r2SCAN": {"vacuum_step_hafnia_less_silica_eV": -2.368, "slab_gap_eV": 3.917, "highest_filled_state_shares": {"Si": 0.0, "O": 0.91, "Hf": 0.01, "Gd": 0.04, "Yb": 0.04}, "lowest_empty_state_shares": {"Si": 0.0, "O": 0.15, "Hf": 0.76, "Gd": 0.08, "Yb": 0.01}, "threshold_shift_V": 0.895, "largest_force_left_eV_per_angstrom": 0.288, "dopants": {"Gd": {"effective_coordination_number": 5.07, "oxygen_bond_angstrom": 2.269, "share_of_its_oxygens_on_Si": 0.36, "share_of_its_oxygens_on_Hf": 0.64}, "Yb": {"effective_coordination_number": 4.53, "oxygen_bond_angstrom": 2.139, "share_of_its_oxygens_on_Si": 0.29, "share_of_its_oxygens_on_Hf": 0.65}}, "Si_O_Si_bridges": 41, "oxygens_on_one_Si": 14, "O_O_bonds": 0}, "structure_from_the_learned_potentials": {"cell_angstrom": [10.5, 10.5, 29.0], "elements": "Si Si O O O O O Si O O Si O O O Si O O O Si O O Si Si O O O O Si O O O O Si O Si O Si O Si O O O O O Si O Si Si Si O O Si Si O O O O O O Si O O O O O Si O Si Si O Si O O O O Hf O Hf Hf Hf O O O O O O Hf Hf Hf O O O Hf Hf Hf O O O O O Hf O O O O Hf Hf O O Hf O Hf O O O Hf Hf O O O Hf Hf O O Hf O Hf Hf O Hf O Hf O O O O O O O O O O O O O Gd O O O Gd O O O O Gd O Yb Yb Yb Yb O Gd O O", "tags": "00011101010000001100100100011011000111101101111110000000010110110001011022212212211211211212211211212222111122221212121212111122212211111111222211111111111111111111", "positions_angstrom": [[7.484, 8.54, 6.128], [7.099, 0.85, 6.117], [1.597, 6.34, 5.786], [5.515, 1.464, 15.602], [6.239, 5.664, 13.85], [5.2, 0.05, 11.689], [4.735, 9.194, 8.795], [9.116, 9.172, 10.451], [6.748, 2.186, 5.251], [9.857, 10.191, 11.549], [2.865, 2.581, 6.253], [6.34, 3.605, 7.361], [8.898, 7.745, 6.175], [1.711, 3.65, 5.817], [1.023, 4.974, 6.428], [5.766, 0.5, 7.017], [4.582, 3.771, 14.608], [0.173, 9.675, 15.587], [5.43, 6.338, 5.892], [4.28, 2.982, 5.613], [2.051, 0.979, 13.804], [6.027, 9.98, 8.267], [9.657, 0.68, 7.947], [7.614, 1.161, 11.741], [5.428, 6.012, 7.507], [2.886, 7.628, 7.743], [1.308, 4.886, 8.03], [4.897, 4.887, 13.424], [1.293, 6.318, 10.518], [9.919, 5.189, 6.236], [6.513, 0.467, 9.439], [9.552, 7.608, 10.477], [6.574, 5.019, 8.144], [10.076, 2.051, 8.741], [5.82, 3.424, 5.82], [1.499, 3.15, 9.988], [9.19, 1.103, 12.128], [9.293, 1.113, 13.745], [1.716, 2.161, 14.887], [6.456, 7.503, 5.462], [3.714, 4.419, 9.549], [9.826, 4.713, 9.855], [7.07, 8.876, 7.676], [4.565, 6.568, 10.751], [4.904, 5.04, 10.503], [6.323, 4.818, 9.71], [6.995, 6.797, 14.761], [4.577, 2.723, 15.857], [6.652, 0.078, 11.015], [3.097, 2.569, 7.853], [2.08, 8.963, 5.657], [1.762, 10.338, 6.487], [2.645, 7.499, 6.138], [8.332, 1.097, 7.137], [2.472, 10.2, 7.931], [7.482, 9.965, 5.317], [10.321, 6.966, 8.187], [2.678, 9.058, 10.231], [4.007, 6.961, 5.449], [10.399, 6.345, 9.756], [4.49, 3.346, 17.415], [2.395, 1.121, 5.733], [9.409, 9.959, 9.021], [2.979, 2.172, 15.968], [0.201, 0.15, 6.817], [9.241, 6.435, 7.065], [7.943, 5.784, 7.757], [10.353, 3.132, 9.982], [3.154, 8.936, 8.665], [5.038, 4.214, 11.933], [2.427, 3.804, 8.824], [5.884, 4.93, 5.164], [5.575, 4.102, 21.819], [5.577, 7.602, 21.813], [8.102, 0.608, 22.014], [8.019, 9.343, 18.43], [8.1, 7.606, 22.01], [4.318, 0.602, 23.397], [5.338, 0.548, 19.71], [9.568, 4.104, 23.408], [2.848, 7.599, 22.004], [1.534, 3.901, 18.004], [6.591, 7.791, 18.085], [0.328, 0.615, 21.815], [8.422, 7.265, 14.176], [1.513, 2.344, 20.117], [4.32, 4.1, 23.402], [2.56, 5.766, 18.057], [1.99, 9.421, 14.686], [5.608, 2.354, 23.776], [9.444, 2.393, 19.709], [0.324, 4.102, 21.826], [9.568, 7.605, 23.397], [0.278, 3.983, 19.735], [7.752, 6.0, 18.084], [3.169, 2.348, 23.831], [1.519, 0.672, 18.16], [9.17, 7.598, 17.991], [0.36, 9.357, 23.759], [1.942, 7.66, 18.195], [1.737, 9.353, 22.292], [0.326, 7.601, 21.815], [2.852, 0.605, 22.006], [3.17, 9.35, 23.817], [6.715, 9.431, 20.163], [7.923, 2.212, 18.36], [5.48, 4.036, 19.603], [8.507, 2.506, 16.452], [8.419, 5.86, 23.83], [9.572, 0.606, 23.4], [5.579, 0.612, 21.817], [1.732, 2.352, 22.305], [2.988, 9.092, 12.976], [5.608, 9.353, 23.764], [4.096, 0.608, 18.025], [6.984, 5.854, 22.302], [9.267, 0.667, 15.702], [8.1, 4.105, 22.022], [0.485, 1.831, 15.9], [3.17, 5.855, 23.828], [2.715, 9.55, 18.264], [6.987, 9.357, 22.3], [1.233, 7.616, 14.338], [9.403, 9.451, 19.914], [0.097, 0.593, 19.662], [6.696, 2.293, 20.14], [4.317, 7.599, 23.392], [1.732, 5.849, 22.304], [8.421, 9.356, 23.828], [2.879, 2.245, 18.296], [0.359, 5.857, 23.776], [6.984, 2.356, 22.307], [4.148, 9.279, 19.643], [9.298, 0.543, 17.992], [6.926, 4.042, 18.213], [1.339, 3.704, 14.541], [6.769, 5.811, 20.081], [4.176, 2.425, 19.84], [1.491, 9.486, 20.09], [7.948, 9.696, 16.272], [8.42, 2.355, 23.836], [5.608, 5.854, 23.769], [0.36, 2.352, 23.779], [2.849, 4.101, 22.019], [7.575, 5.976, 16.151], [10.224, 3.927, 16.329], [6.69, 0.548, 18.174], [0.433, 5.902, 16.226], [3.246, 9.34, 16.228], [0.221, 7.689, 19.616], [9.891, 2.397, 11.373], [4.176, 5.634, 19.261], [1.31, 5.733, 20.08], [9.466, 4.832, 18.449], [2.809, 7.238, 11.66], [3.577, 5.836, 13.303], [9.822, 7.648, 15.617], [2.105, 5.728, 14.809], [3.191, 0.11, 11.693], [5.32, 7.526, 19.735], [3.378, 5.907, 16.387], [5.656, 9.844, 16.088], [5.98, 8.0, 15.096], [7.541, 9.196, 10.904]]}, "structure_after_r2SCAN": {"cell_angstrom": [10.5, 10.5, 29.0], "elements": "Si Si O O O O O Si O O Si O O O Si O O O Si O O Si Si O O O O Si O O O O Si O Si O Si O Si O O O O O Si O Si Si Si O O Si Si O O O O O O Si O O O O O Si O Si Si O Si O O O O Hf O Hf Hf Hf O O O O O O Hf Hf Hf O O O Hf Hf Hf O O O O O Hf O O O O Hf Hf O O Hf O Hf O O O Hf Hf O O O Hf Hf O O Hf O Hf Hf O Hf O Hf O O O O O O O O O O O O O Gd O O O Gd O O O O Gd O Yb Yb Yb Yb O Gd O O", "tags": "00011101010000001100100100011011000111101101111110000000010110110001011022212212211211211212211211212222111122221212121212111122212211111111222211111111111111111111", "positions_angstrom": [[7.484, 8.54, 6.128], [7.099, 0.85, 6.117], [1.597, 6.34, 5.786], [5.194, 1.137, 15.292], [6.266, 5.28, 13.602], [5.193, 0.048, 11.667], [4.735, 9.194, 8.795], [9.098, 9.161, 10.422], [6.748, 2.186, 5.251], [9.855, 10.183, 11.509], [2.865, 2.581, 6.253], [6.34, 3.605, 7.361], [8.898, 7.745, 6.175], [1.711, 3.65, 5.817], [1.023, 4.974, 6.428], [5.766, 0.5, 7.017], [4.458, 3.524, 14.404], [0.033, 9.5, 15.389], [5.43, 6.338, 5.892], [4.28, 2.982, 5.613], [1.81, 0.824, 13.627], [6.027, 9.98, 8.267], [9.657, 0.68, 7.947], [7.613, 1.188, 11.658], [5.428, 6.012, 7.507], [2.886, 7.628, 7.743], [1.308, 4.886, 8.03], [4.832, 4.638, 13.258], [1.286, 6.333, 10.506], [9.919, 5.189, 6.236], [6.507, 0.482, 9.421], [9.525, 7.599, 10.46], [6.574, 5.019, 8.144], [10.076, 2.051, 8.741], [5.82, 3.424, 5.82], [1.51, 3.153, 9.982], [9.184, 1.106, 12.039], [9.228, 1.082, 13.649], [1.439, 2.016, 14.683], [6.456, 7.503, 5.462], [3.701, 4.475, 9.457], [9.829, 4.716, 9.85], [7.07, 8.876, 7.676], [4.684, 6.498, 10.767], [4.909, 4.962, 10.435], [6.345, 4.752, 9.699], [6.992, 6.448, 14.469], [4.365, 2.453, 15.621], [6.642, 0.086, 10.984], [3.097, 2.569, 7.853], [2.08, 8.963, 5.657], [1.762, 10.338, 6.487], [2.645, 7.499, 6.138], [8.332, 1.097, 7.137], [2.472, 10.2, 7.931], [7.482, 9.965, 5.317], [10.321, 6.966, 8.187], [2.676, 9.057, 10.227], [4.007, 6.961, 5.449], [10.389, 6.345, 9.747], [4.338, 3.031, 17.193], [2.395, 1.121, 5.733], [9.392, 9.952, 9.005], [2.722, 2.061, 15.737], [0.201, 0.15, 6.817], [9.241, 6.435, 7.065], [7.943, 5.784, 7.757], [10.362, 3.142, 9.96], [3.154, 8.936, 8.665], [4.912, 3.987, 11.765], [2.417, 3.81, 8.795], [5.884, 4.93, 5.164], [5.246, 3.843, 21.455], [5.249, 7.344, 21.448], [7.774, 0.35, 21.649], [7.727, 9.111, 18.118], [7.771, 7.348, 21.646], [3.99, 0.343, 23.032], [5.039, 0.304, 19.365], [9.24, 3.846, 23.044], [2.52, 7.34, 21.639], [1.241, 3.66, 17.701], [6.319, 7.529, 17.725], [-0.001, 0.356, 21.451], [8.422, 6.957, 13.92], [1.203, 2.085, 19.791], [3.991, 3.841, 23.038], [2.2, 5.534, 17.679], [1.84, 9.264, 14.463], [5.28, 2.095, 23.412], [9.163, 2.192, 19.329], [-0.004, 3.844, 21.461], [9.24, 7.347, 23.033], [0.004, 3.751, 19.387], [7.484, 5.763, 17.789], [2.84, 2.089, 23.467], [1.224, 0.431, 17.853], [8.88, 7.415, 17.612], [0.032, 9.098, 23.395], [1.674, 7.448, 17.852], [1.408, 9.094, 21.928], [-0.002, 7.342, 21.451], [2.524, 0.346, 21.642], [2.841, 9.091, 23.453], [6.413, 9.171, 19.813], [7.607, 1.956, 18.052], [5.155, 3.786, 19.217], [8.202, 2.258, 16.178], [8.09, 5.602, 23.466], [9.243, 0.347, 23.036], [5.251, 0.354, 21.453], [1.404, 2.094, 21.941], [3.054, 9.077, 12.92], [5.28, 9.094, 23.4], [3.766, 0.394, 17.756], [6.656, 5.596, 21.938], [9.093, 0.457, 15.517], [7.772, 3.847, 21.658], [0.237, 1.74, 15.746], [2.842, 5.596, 23.464], [2.435, 9.326, 17.977], [6.659, 9.098, 21.936], [1.147, 7.459, 14.065], [9.102, 9.211, 19.575], [-0.194, 0.357, 19.333], [6.38, 2.029, 19.779], [3.989, 7.341, 23.028], [1.404, 5.591, 21.94], [8.093, 9.097, 23.464], [2.565, 2.013, 18.013], [0.03, 5.598, 23.412], [6.656, 2.097, 21.943], [3.868, 9.024, 19.315], [9.0, 0.311, 17.708], [6.712, 3.823, 17.916], [1.059, 3.532, 14.229], [6.457, 5.579, 19.738], [3.862, 2.196, 19.548], [1.183, 9.244, 19.754], [7.76, 9.473, 15.943], [8.092, 2.096, 23.472], [5.28, 5.595, 23.404], [0.032, 2.093, 23.415], [2.52, 3.842, 21.655], [7.604, 5.592, 15.84], [9.793, 3.829, 15.886], [6.391, 0.279, 17.83], [0.382, 5.724, 16.061], [3.058, 9.077, 15.985], [-0.084, 7.4, 19.251], [9.907, 2.407, 11.355], [3.867, 5.363, 18.884], [1.068, 5.471, 19.767], [9.23, 4.774, 18.213], [2.893, 7.195, 11.608], [3.576, 5.668, 13.194], [9.73, 7.472, 15.408], [1.936, 5.503, 14.484], [3.18, 0.125, 11.641], [4.995, 7.239, 19.365], [3.175, 5.556, 16.099], [5.466, 9.482, 15.724], [5.934, 7.615, 14.77], [7.527, 9.2, 10.9]]}, "run_times": ["melt and quench of 2 cells with the learned potential PET-MAD, 64 runs (164 atoms): 2,868 to 4,470 s each on 4 vCPUs (AMD EPYC, Intel Xeon).", "r²SCAN relaxation in VASP, 128 runs (164 atoms): 917 to 5,126 s each on 16 vCPUs (AMD EPYC, Intel Xeon).", "HSE06 single point in VASP, 4 runs (164 atoms): 1,371 to 2,022 s each on 16 vCPUs (AMD EPYC, Intel Xeon)."]}